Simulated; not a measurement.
{"formula": "(NH4)4(CO3)(HCO3)2·H2O", "space_group": "Fmm2", "property": "relaxed structure and formation energy", "method": {"name": "r²SCAN+rVV10", "program": "dft", "known_error": "On molecular and organic crystals with hydrogen in our tests, none with a Hubbard U, it put 14 formation energies 0.1 eV per atom below their measured enthalpies, and made volumes 5% too small, on average. Its competing phases and elements may have used any of our builds. Put on one zero, their energies agreed within 0.13 meV per atom in nine of ten, but about one magnetic run in fifty ended in another state."}, "notes": ["The hull is built from a list of measured and predicted phases of these elements, in the same method. Most of those were relaxed by a learned potential and then loosely by DFT, which in a few left the potential's cell as it was.", "The formation energy leaves out zero-point energy, which matters with so much hydrogen, and in our tests those of compounds rich in N–H bonds lay 0.06 to 0.19 eV per atom below their measured enthalpies.", "The cohesive energy is relative to free atoms, and not to free molecules.", "A label such as C1 counts that element's sites, in the structure's order.", "The formation energy is relative to graphite, H₂ molecules, O₂ molecules and N₂ molecules.", "Our list of phases has no other structure of this formula, so none was compared.", "In a crystal of molecules, the gap in r²SCAN+rVV10 was typically 35 to 45% narrower than by G₀W₀ in our tests."], "values": {"formation_energy_eV_per_atom": -0.915, "energy_above_hull_meV_per_atom": 0, "cohesive_energy_eV_per_atom": 4.09, "band_gap_eV": 5.31, "gap_is_direct": true, "least_direct_gap_eV": 5.31, "density_g_per_cm3": 1.58, "volume_Å3_per_atom": 7.74, "magnetic_order": "none", "dimensions_of_bonding": 0, "is_polar": true, "nearest_neighbours_Å": {"H–O": 0.98, "H–N": 1.03, "C–O": 1.26}, "neighbours": {"C1 and C2": "3 O at 1.26 to 1.34 Å", "H1": "1 O at 0.98 Å, facing 1 O at 1.82 Å (O–H···O 172°)", "H2": "1 O at 1.02 Å, facing 1 O at 1.54 Å (O–H···O 179°)", "H3, H4, H5 and H6": "1 N at 1.03 to 1.04 Å, facing 1 O at 1.77 to 1.85 Å (N–H···O 162 to 174°)", "O1, O3, O4 and O6": "1 C at 1.26 to 1.29 Å", "O2": "2 H at 0.98 Å (108° apart)", "O5": "1 H at 1.02 Å and 1 C at 1.34 Å", "N": "4 H (2 at 1.03 and 2 at 1.04 Å)"}, "lowest_mixture_of_other_formulas": [{"formula": "NH4HCO3", "space_group": "Pccn", "share_of_atoms": 0.54, "formation_energy_eV_per_atom": -0.965, "structure_is_from": "the Materials Project"}, {"formula": "(NH4)2CO3·H2O", "space_group": "Pnma", "share_of_atoms": 0.46, "formation_energy_eV_per_atom": -0.855, "structure_is_from": "OQMD"}], "energy_above_that_mixture_meV_per_atom": -1}, "measured": ["Measured at an unlisted temperature: a = 7.192 Å, b = 15.891 Å and c = 10.491 Å (Zeitschrift für Naturforschung B 58, 511, 2003; COD 7223712). The relaxed volume is 4.5% smaller. In the measured cell, the relaxed fractional coordinates put every atom but H within 0.05 Å of its measured place, and every H within 0.21 Å. A measured place of H is often rough, above all where it was found with X-rays, which hardly see H and put it too near the atom that it is bonded to.", "Measured: volume 8.10 Å³/atom (diffraction)."], "structure": {"cell": {"a": 6.931, "b": 15.744, "c": 10.498}, "sites": [["C", "4a", 0, 0, 0], ["C", "8c", 0, 0.2244, 0.4851], ["H", "8c", 0, 0.0501, 0.455], ["H", "8c", 0, 0.1545, 0.0142], ["H", "16e", 0.163, 0.1696, 0.2842], ["H", "16e", 0.1579, 0.076, 0.2068], ["H", "16e", 0.1655, 0.1452, 0.6739], ["H", "16e", 0.169, 0.0959, 0.8174], ["O", "4a", 0, 0, 0.1228], ["O", "4a", 0, 0, 0.4001], ["O", "8c", 0, 0.0705, 0.9385], ["O", "8c", 0, 0.1518, 0.537], ["O", "8c", 0, 0.2095, 0.0653], ["O", "8c", 0, 0.2387, 0.3668], ["N", "16e", 0.2472, 0.1217, 0.2454]], "relaxed_in": "r²SCAN+rVV10", "before_relaxation": {"source": "a measured one from the Crystallography Open Database", "space_group": "Fmm2", "cell": {"a": 7.192, "b": 15.891, "c": 10.491}, "sites": [["C", "4a", 0, 0, 0], ["C", "8c", 0, 0.2241, 0.4885], ["H", "8c", 0, 0.045, 0.4664], ["H", "8c", 0, 0.1632, 0.0204], ["H", "16e", 0.172, 0.162, 0.2788], ["H", "16e", 0.174, 0.0848, 0.2182], ["H", "16e", 0.183, 0.1405, 0.6904], ["H", "16e", 0.185, 0.1018, 0.8098], ["O", "4a", 0, 0, 0.123], ["O", "4a", 0, 0, 0.4073], ["O", "8c", 0, 0.0699, 0.938], ["O", "8c", 0, 0.1531, 0.5429], ["O", "8c", 0, 0.2092, 0.066], ["O", "8c", 0, 0.2363, 0.3695], ["N", "16e", 0.2462, 0.1213, 0.2477]]}}, "notes_on_the_results": {"notes": ["DFT reaches this structure both by itself and after a learned potential has taken the relaxation's first steps. No distortion of lower symmetry was looked for, except any that an order of spins or orbitals brings, so the crystal may be unstable against one.", "The strongest bonds, judged by their lengths, form separate HCO₃, NH₄, CO₃ and H₂O groups, and the shortest contact between those is H–O at 1.54 Å. Between atoms other than H it is O–O at 2.56 Å.", "The relaxed crystal is itself among the listed phases, one from the Materials Project, and the Materials Project or the COD lists a sample in its space group.", "No moments survive from a start with parallel spins.", "The band gap is direct, at Γ. The valence bands are as high at a point near k = (0, 0, 0.56), to within 0.01 eV. Here k is in the reciprocal axes of the conventional cell."]}, "run_times": {"relaxation_and_ground_state": ["The learned potential PET-MAD, first guess at the structure, which DFT may not use (37 atoms): 24 s on 4 vCPUs (AMD EPYC).", "r²SCAN+rVV10 single point, 2 runs (37 atoms, 45 k-points, spin-polarised): 6 s each on 16 vCPUs (AMD EPYC).", "r²SCAN+rVV10 relaxation, 2 runs (37 atoms): 18 s (144 k-points, 2 steps) and 26 s (45 k-points, 10 steps) on 16 vCPUs (Intel Xeon).", "r²SCAN+rVV10 relaxation, 2 runs (37 atoms): 32 s (32 k-points, 5 steps) and 44 s (3×3×3 k-mesh, 7 steps) on 4 vCPUs.", "r²SCAN+rVV10 single point with band energies (37 atoms, 45 k-points, bands at 51 k-points): 3 s on one H100 GPU.", "r²SCAN+rVV10 single point with band energies (37 atoms, 45 k-points, bands at 11 k-points): 53 s on 4 vCPUs (AMD EPYC 7R43).", "Together these used 25 vCPU-minutes and 3 s of an H100."]}}